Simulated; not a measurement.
{"formula": "La5CoRe3O16", "space_group": "P-1", "property": "Bader charges", "method": {"name": "r²SCAN+U (U = 2.3 eV on Co), with Bader's analysis of the density", "program": "our DFT code", "known_error": "In our tests on over 100 crystals, our DFT code's and VASP's mean charges of an element differed by 0.01 e in the median, and by about 0.3 e at most, in perchlorates, where our DFT code's match a calculation with all the electrons."}, "notes": ["Sites are numbered by element in the order of the structure's list, and are given only where an element's atoms differ by 0.05 e or more.", "A Bader charge is not an oxidation state: in a salt it's usually smaller, and in an alloy it also counts how the atoms share the space.", "Our own script averages the atoms' charges, and gives any maximum of the density on a bond between two like atoms of a non-metal or metalloid to those atoms.", "The values leave out spin–orbit coupling.", "The remaining notes are on the crystal's structure and ground state.", "The magnetic orders were compared without spin–orbit coupling, which is strong on Re, and can change which is lowest.", "r²SCAN+U can choose the wrong magnetic order, or give one to a crystal that really has none."], "caution": "The crystal's structure or ground state is in some doubt; see the notes after the results.", "structure": {"cell": {"a": 5.644, "b": 5.649, "c": 10.184, "alpha": 93.53, "beta": 93.4, "gamma": 90.55}, "sites": [["La", "1a", 0, 0, 0], ["La", "2i", 0.0322, 0.5048, 0.7039], ["La", "2i", 0.4873, 0.9727, 0.3029], ["Co", "1h", 0.5, 0.5, 0.5], ["Re", "1b", 0, 0, 0.5], ["Re", "2i", 0.4448, 0.4436, 0.1046], ["O", "2i", 0.0708, 0.073, 0.6849], ["O", "2i", 0.1805, 0.2853, 0.4659], ["O", "2i", 0.2265, 0.2213, 0.1747], ["O", "2i", 0.229, 0.6956, 0.1341], ["O", "2i", 0.3018, 0.8084, 0.4973], ["O", "2i", 0.2968, 0.7648, 0.8659], ["O", "2i", 0.3104, 0.3055, 0.935], ["O", "2i", 0.4546, 0.4561, 0.7]], "relaxed_in": "r²SCAN+U (U = 2.3 eV on Co)", "starting_structure": "a measured one from the Crystallography Open Database"}, "values": {"mean_charges_e": {"La": 2.2, "Co": 1.4, "Re": 2.44, "O": -1.23}, "charges_of_unlike_sites_e": {"La1": 2.28, "La2": 2.18, "La3": 2.18, "Re1": 2.5, "Re2": 2.42, "O1": -1.22, "O2": -1.27, "O3": -1.25, "O4": -1.2, "O5": -1.3, "O6": -1.2, "O7": -1.14, "O8": -1.3}, "mean_basin_volumes_Å3": {"La": 17.7, "Co": 9.1, "Re": 9.8, "O": 12.3}}, "ground_state": {"method": "r²SCAN+U", "program": "our DFT code", "energy_above_hull_meV_per_atom": 12, "magnetic_order": "ferrimagnetic", "kind_of_order_is_decided_in_this_method": false}, "notes_on_the_results": {"notes": ["The remaining notes are on the crystal's structure and ground state.", "The magnetic order is undecided, since the lowest states are too close to rank with confidence.", "The gap depends on the order: in r²SCAN+U and on the same k-points, another state, with opposed spins and no net moment, has a gap that is 0.06 eV wider.", "The crystal has moments on Re, which has no U, and in our tests on such compounds the gap in r²SCAN+U was typically a third of HSE06's."]}, "run_times": {"this_property": ["Our DFT code, r²SCAN+U single point with Bader charges (25 atoms, 128 k-points, spin-polarised): 2.1 min on 16 vCPUs (AMD EPYC)."]}}